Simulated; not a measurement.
{"formula": "C10H6N2O4", "space_group": "P-1", "property": "point defect", "of": {"defect": "S on O's site", "site": ["O", "2i", 0.293, 0.4278, 0.9242]}, "method": {"name": "HSE06 supercell at one k-point, with the atoms held where r²SCAN+rVV10 left them after a search in PBEsol, and corrected for its size", "program": "VASP 6.6.1, with our DFT code for the band gap and the permittivities, and pydefect 0.10.1 for the correction"}, "notes": ["Charges from +2 to −2 were calculated, in a supercell of 88 atoms whose images lie 9.2 Å apart. There, at one mean-value k-point, away from Γ, VASP relaxed 18 defect structures with PBEsol, and then, with r²SCAN+rVV10, the best at each charge that the defect held. A relaxation stops, often at its first step in the second functional, once it is predicted to gain under 4 meV more in the first or 8 meV in the second, and that gain is counted. One that runs out of steps may have up to 50 meV left. The size correction (after Kumagai and Oba) uses a static permittivity of 2.7 to 4.7 by axis. Of three sites it is on the one that is lowest at a charge of 0, by 0.05 and 0.11 eV in PBEsol. Its other charges were started only there, and on another site its levels may differ. Of the four sites that O has, only three were calculated.", "An electron that might trap itself beside it wasn't sought. Only the nearest neighbours are listed, so longer bonds may be left out.", "The remaining notes are on the crystal's structure and ground state.", "In a crystal of molecules, the gap in r²SCAN+rVV10 was typically 35 to 45% narrower than by G₀W₀ in our tests."], "caution": "Some of these results are doubtful; see the notes after them.", "structure": {"cell": {"a": 7.494, "b": 7.036, "c": 9.085, "alpha": 111.64, "beta": 104.01, "gamma": 91.12}, "sites": [["C", "2i", 0.0243, 0.192, 0.2433], ["C", "2i", 0.0602, 0.3358, 0.177], ["C", "2i", 0.0997, 0.2274, 0.4065], ["C", "2i", 0.1722, 0.5161, 0.2766], ["C", "2i", 0.2165, 0.4107, 0.5133], ["C", "2i", 0.2526, 0.5579, 0.4452], ["C", "2i", 0.3006, 0.468, 0.6851], ["C", "2i", 0.3696, 0.7424, 0.5438], ["C", "2i", 0.417, 0.6471, 0.7798], ["C", "2i", 0.4511, 0.7816, 0.7063], ["H", "2i", 0.0009, 0.6967, 0.952], ["H", "2i", 0.0692, 0.1127, 0.4519], ["H", "2i", 0.0653, 0.95, 0.8345], ["H", "2i", 0.2041, 0.6288, 0.2285], ["H", "2i", 0.3965, 0.8512, 0.4907], ["H", "2i", 0.4818, 0.6819, 0.908], ["O", "2i", 0.2071, 0.159, 0.6979], ["O", "2i", 0.293, 0.4278, 0.9242], ["O", "2i", 0.3349, 0.0112, 0.0551], ["O", "2i", 0.4021, 0.9061, 0.2556], ["N", "2i", 0.2648, 0.3424, 0.7747], ["N", "2i", 0.4203, 0.0322, 0.1943]], "relaxed_in": "r²SCAN+rVV10", "starting_structure": "a measured one from the Crystallography Open Database"}, "values": {"host_band_gap_eV": 2.84, "stable_charges": [0], "transition_levels": []}, "ground_state": {"method": "r²SCAN+rVV10", "program": "our DFT code", "energy_above_hull_meV_per_atom": 511, "magnetic_order": "none"}, "notes_on_the_results": {"notes": ["VASP then ran HSE06 on three of the defect's structures and on the perfect cell, with the atoms held. Those are the states that were stable in r²SCAN or might become so, and the hybrid hasn't tested any other charge. The valence-band top is the perfect cell's highest level, moved by r²SCAN's step from its k-point to the true top, and the gap of 2.8 eV is HSE06's by our DFT code.", "The defect is neutral at every Fermi level, with no level found in the gap. No positive state was found to be stable in the gap (though the crossing (+1/0) lies only 0.12 eV inside the valence band). No negative state was found to be stable in the gap (though the crossing (0/−1) lies only 0.06 eV inside the conduction band).", "Counting from the valence-band top, the study from r²SCAN+rVV10's energies, in the same gap, has no level in the gap.", "At a charge of 0, it has 1 N at 1.63 Å, where O had 1 N at 1.23 Å, and lies 0.3 Å off the site.", "At a charge of −1, HSE06 leaves a force of 1.1 eV/Å, net of any in the perfect cell, on an atom of a localised state that misses being stable by 0.06 eV, so that state might gain up to some tenths of an eV by relaxing.", "HSE06 often makes so wide a gap too narrow, by a few tenths of an eV or, in the widest, by over 2 eV, so levels may lie further from one edge or both than is given, and one just inside the true gap may be missed.", "The remaining notes are on the crystal's structure and ground state.", "The crystal's relaxation moved far from the starting structure.", "Its volume ends 10% smaller and its cell's b ends 9% shorter than in the measured structure from which it began. The calculation leaves out thermal and zero-point expansion."], "on_the_method": {"known_error": "This sort of defect wasn't checked systematically, but donors' levels deeper than 0.1 eV were 0.3 eV from measured ones on average, and anion vacancies' 0.5 eV."}}, "run_times": {"this_property": ["Our DFT code, r²SCAN single point, 2 runs (44 atoms): 10 s (96 k-points) and 11 s (36 k-points) on 16 vCPUs (AMD EPYC).", "Our DFT code, r²SCAN single point with band energies, 3 runs (44 atoms): from 11 s (48 k-points, bands at 4 k-points) to 17 s (36 k-points, bands at 69 k-points) on 16 vCPUs, summing to 40 s.", "Our DFT code, HSE06 single point with band energies (44 atoms, 36 k-points, bands at 3 k-points): 4.1 min on 32 vCPUs (Intel Xeon).", "Our DFT code, r²SCAN DFPT Γ-point phonons, permittivity and Born charges with their ground state (44 atoms, 36 k-points, further k-points of its own for the field's response): 2.9 min on 16 vCPUs (Intel Xeon).", "pydefect, finite-size charge corrections, 17 runs: 2 to 3 s each on 4 vCPUs, summing to 39 s.", "Its runs, timed or not, include those on the perfect crystal, and the semilocal search for the defect's structures."]}}